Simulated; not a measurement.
{"property": "capture of carriers at a defect's level", "host": "β-Si₃N₄", "formula": "Si3N4", "space_group": "P6_3/m", "defect": "C on a site of Si next to O on a site of N", "symbol": "C_Si–O_N", "level": "(0/-1)", "lies_on": "site 2 of N's 2 kinds (3 Si at a mean 1.74 Å in the crystal)", "method": "Every value is calculated by DFT, and not measured, in our plane-wave PAW DFT code. Each is under its method's name: the screened hybrid HSE06; DD-r²SCAN, which is r²SCAN with a share of 1/ε∞ = 0.248 of unscreened exact exchange; the middle-range hybrid HISS; or plain r²SCAN, whose gap is too narrow. The cell has 168 sites, on r²SCAN's lattice, with one mean-value k-point and smooth cutoffs centred on 510 eV (HSE06 and HISS) and 540 eV (DD-r²SCAN and r²SCAN). Each charge's start came from a search of many sites, shapes and spins in r²SCAN and HSE06, on an earlier build. HSE06 relaxed those starts. To find two states that a downhill path joins, one charge's structure is then given the other charge and relaxed. Each method relaxed both states at those spins, and followed each along the line through the minima, with closed shells kept unpolarised. Lower electronic states were searched for at both minima's structures, and not at the other points. The points take a looser SCF tolerance than the default, which moved a test's energy by under 0.2 meV. Where the carrier leaves its orbital on the defect, the difference of the two curves is extended as a straight line. Levels have Kumagai and Oba's correction (Phys. Rev. B 89, 195205), and count from that method's own band edges. The ions beyond the cell are added, as a second vibration that a point charge displaces, to the relaxation energies, Huang–Rhys factors, light, barriers and cross-sections. Cross-sections follow Alkauskas, Yan and Van de Walle (Phys. Rev. B 90, 075202), on each method's anharmonic curves. All take HSE06's electron–phonon coupling with the bands within 26 meV of the edge, uncorrected for the cell's charge, and a point charge's Sommerfeld factor at HSE06's harmonic mean mass. That analysis is by our own code. There is no spin–orbit coupling, dispersion term, vibrational entropy or narrowing of the gap by vibrations.", "lab_check": {"result": "This kind missed most of the marks that were set before it was compared with measurements. Only its levels passed. The figures are HSE06's, mostly for Si, Ge and GaN, and no gate oxide or silicon nitride was checked.", "levels": "Passed in HSE06 and DD-r²SCAN, and missed in the other two. 55 of 57 were found, and missed by 0.13 eV on average (10% of the gap), and by up to 0.67. DD-r²SCAN's missed by 0.13, HISS's by 0.18 and r²SCAN's by 0.28. Differences within a host missed by 0.14 eV, which is 90% of their mean size, though those over 0.2 eV had the right sign in 93% of pairs. The only three in oxides (Ga₂O₃ and ZnO) were all about 0.4 eV too shallow (34 to 71% of their depth). HSE06's gaps of GaN and AlN are 8% too narrow, and the other hybrids' 5 to 16% too wide. Oxides' gaps may be further off.", "relaxation_energies": "Missed. 20 were too large by 0.17 eV on average (53% of the measured mean), as an offset and not a factor, and the other hybrids' were larger still. In GaN about 0.07 eV of that comes from how the measured ones are defined. Changes within a host were good to 28%, and those over 0.1 eV had the right sign in 96% of pairs. Ten phonon energies were 37% too low, largely as they leave out the ions beyond the cell.", "light": "Missed. All 16 energies were too low, by 0.45 eV on average (17%; DD-r²SCAN's missed by 12% and HISS's by 11%) and by up to 1.3 in ZnO, though changes over 0.2 eV within a host all had the right sign. Ten widths in GaN were within 11% on average, but their order was unreliable.", "cross_sections": "Missed badly. 30 of 44 got a value. The 16 that release under three times their relaxation energy were off by a median factor of 10, and by up to 10⁵. The other 14 were off by a median factor of about 6,000, and by up to 10¹⁰ or more, nearly all too low, as were all 7 at attractive centres.", "barriers": "Missed. The cross-sections' own had a value for only 11, which missed by 0.02 eV on average, or as much as their size. Of the 16 classical barriers on the curves, 8 were under 0.1 eV, and the rest were 0.12 to 2.3 eV. So a high barrier or a small cross-section here doesn't show that the real capture is slow."}, "known_error": "A random sample, of 69 levels of 25 defects, was repeated in HSE06 in a cell about twice as large, at one k-point. In gaps over 2 eV the levels moved by 0.3% of the gap on average, the relaxation energies by 1.5% of their mean and the barriers by 5% of theirs. In narrower gaps those were 1.3%, 7% and 27%, the last mostly in a few cases. Cross-sections typically moved under twofold, but at worst by over 10⁵ (in Ge). By the later, fuller set of those repeats, about one in nine distances between the minima, and one in seven Huang–Rhys factors, moved by 10% or more. Searching 26 crossings in all coordinates changed their barriers by about 20% of their mean, and lowered 5 by over 0.1 eV. In a small cell, VASP's HSE06 repeated 172 sums of the two relaxation energies to 0.3% of their mean in the wider gaps, and to 0.5% in the narrower. In one more it ended in another electronic state, and was 55% higher. A barrier that rests on an extended curve is rough. Searching 61 defects again, with three times the random moves, found a lower state at 7 of their 183 stable charges (4%).", "definitions": "Q is the mass-weighted distance along the straight line from the higher charge's minimum (x = 0) to the lower's (x = 1). A charge's relaxation energy is its energy at the other's structure above its own minimum. Its phonon energy is from the cell's curvature along Q about that minimum, and its Huang–Rhys factor counts the phonons in its relaxation. A barrier on the curves is the least classical energy at which the two states meet, with the carrier at its band's edge. Tunnelling or a crossing off the line can make a real activation energy far lower, and a repulsive centre's field adds to it. Marcus's is (released − λ)²/4λ, for the mean relaxation energy λ, where the two are within twofold. A capture is inverted if it releases more than the final charge's relaxation energy. Light's energies are vertical ones, between the level and that band's edge. They're given where they lie in the gap and both charges keep the carrier on the defect, and don't show that it glows. A width is at half height, for a Gaussian. It takes one vibration along the line for all those in the cell, and so is narrower than they would give wherever soft and stiff ones both take part. A cross-section is for direct capture by many phonons alone, into one final structure, and is the coefficient over √(3kT/m), with the density-of-states mass. It leaves out capture through excited or hydrogen-like states, other vibrations, Auger capture and light, so a real one can be far larger. The carrier is taken to be in its band, though many oxides trap holes by themselves. A host's atom between the sites, with an empty site beside it, has sometimes just swung aside by about 1 Å, with its bonds whole. A small v is a vacancy.", "notes_with_values_in_HSE06_unless_they_name_another_method": ["Some of these results are doubtful; see the notes after them."], "band_gap_eV": {"HSE06": 5.77, "DD-r²SCAN": 6.95, "HISS": 6.62, "r²SCAN": 4.99}, "level_above_valence_band_eV": {"HSE06": 3.74, "DD-r²SCAN": 4.43, "HISS": 4.37, "r²SCAN": 3.18}, "distance_between_the_minima_u½Å": {"HSE06": 2.38, "DD-r²SCAN": 2.45, "HISS": 2.41, "r²SCAN": 2.45}, "longest_move_of_an_atom_Å": {"HSE06": 0.41, "DD-r²SCAN": 0.44, "HISS": 0.42, "r²SCAN": 0.43}, "part_of_each_relaxation_energy_from_ions_beyond_the_cell_eV": 0.21, "states": [{"charge": 0, "net_spin_μB": 1, "structure_in_HSE06": "One O lies 0.34 Å from a 3-fold site of N, with 2 Si at 1.62 to 1.64 Å. One C lies 0.49 Å from a 4-fold site of Si, with 3 N at 1.44 to 1.46 Å. Those two atoms are 2.56 Å apart.", "relaxation_energy_eV": {"HSE06": 1.95, "DD-r²SCAN": 2.13, "HISS": 2.17, "r²SCAN": 1.95}, "phonon_energy_meV": {"HSE06": 53, "DD-r²SCAN": 57, "HISS": 57, "r²SCAN": 54}, "Huang_Rhys_factor": {"HSE06": 34.0, "DD-r²SCAN": 36.0, "HISS": 36.0, "r²SCAN": 34.0}}, {"charge": -1, "net_spin_μB": 0, "structure_in_HSE06": "One O lies 0.30 Å from a 3-fold site of N, with 2 Si at 1.62 to 1.64 Å. One C lies 0.90 Å from a 4-fold site of Si, with 3 N at 1.50 to 1.52 Å and 1 Si at 1.95 Å. Those two atoms are 2.93 Å apart.", "relaxation_energy_eV": {"HSE06": 1.43, "DD-r²SCAN": 1.53, "HISS": 1.53, "r²SCAN": 1.4}, "phonon_energy_meV": {"HSE06": 76, "DD-r²SCAN": 80, "HISS": 80, "r²SCAN": 76}, "Huang_Rhys_factor": {"HSE06": 18.0, "DD-r²SCAN": 18.0, "HISS": 18.0, "r²SCAN": 17.0}}], "electron_capture": {"reaction": "C_Si–O_N(0) + e⁻ → C_Si–O_N(-1)", "centre": "neutral", "energy_released_eV": {"HSE06": 2.03, "DD-r²SCAN": 2.52, "HISS": 2.25, "r²SCAN": 1.81}, "barrier_on_the_curves_eV": {"HSE06": "not found, as the level stops moving", "DD-r²SCAN": "not found, as the level stops moving", "HISS": "not found, as the level stops moving", "r²SCAN": "not found, as the level stops moving"}, "Marcus's_barrier_eV": {"HSE06": 0.02, "DD-r²SCAN": 0.06, "HISS": 0.02, "r²SCAN": 0.0}, "emitted_light_eV": {"HSE06": 0.6, "DD-r²SCAN": 0.98, "HISS": 0.72, "r²SCAN": 0.4}, "absorbed_light_that_frees_the_carrier_eV": {"HSE06": 3.97, "DD-r²SCAN": 4.65, "HISS": 4.42, "r²SCAN": 3.75}, "no_cross_section": "The curves give none."}, "hole_capture": {"reaction": "C_Si–O_N(-1) + h⁺ → C_Si–O_N(0)", "centre": "attractive", "energy_released_eV": {"HSE06": 3.74, "DD-r²SCAN": 4.43, "HISS": 4.37, "r²SCAN": 3.18}, "barrier_rests_on_an_extended_curve_in": "DD-r²SCAN, HISS and r²SCAN", "Marcus's_barrier_eV": {"HSE06": 0.63, "DD-r²SCAN": 0.92, "HISS": 0.86, "r²SCAN": 0.34}, "emitted_light_eV": {"HSE06": 1.79, "DD-r²SCAN": 2.3, "HISS": 2.21, "r²SCAN": 1.24}, "its_width_at_0_K_eV": {"HSE06": 0.83, "DD-r²SCAN": 0.87, "HISS": 0.89, "r²SCAN": 0.8}, "absorbed_light_that_frees_the_carrier_eV": {"HSE06": 5.17, "DD-r²SCAN": 5.97, "HISS": 5.9, "r²SCAN": 4.59}, "doubts_on_the_cross_section": "An attractive centre often captures much faster through its hydrogen-like states.", "direct_multiphonon_cross_section_at_300_K_cm²": {"HSE06": 1.2e-18, "DD-r²SCAN": 1.4e-20, "HISS": 7.9e-20, "r²SCAN": 1.3e-16}, "its_range_among_the_hybrids_in_decades": 1.9, "in_HSE06": {"coupling_eV_per_u½Å": 0.01, "coupling_taken_at": "C_Si–O_N(0)", "Sommerfeld_factor_at_300_K": 21.0, "coefficient_at_300_K_cm³_per_s": 1.4e-11, "cross_section_cm²": {"150 K": 1.8e-18, "450 K": 1.6e-18}, "its_activation_energy_near_300_K_eV": 0.0}}, "agreement_between_methods": {"the_level_lies": {"in the gap's upper half": "HSE06, DD-r²SCAN, HISS and r²SCAN"}, "the_electron's_capture_is": {"inverted": "HSE06, DD-r²SCAN, HISS and r²SCAN"}, "the_hole's_capture_is": {"inverted": "HSE06, DD-r²SCAN, HISS and r²SCAN"}, "range_of_λ_among_the_hybrids_as_percent_of_its_mean": 9}, "atoms_in_HSE06": {"orbital_that_takes_the_carrier": "By Löwdin's projections at x = 0.5 and one k-point, which can make like atoms differ, it has 54% on C1 (mostly p), 8% on N1 (mostly p) and 6% on Si3 (mostly p), and 2% on the half of the atoms that is furthest from the defect.", "bonds_and_near_distances_that_change_most_Å_from_0_to_-1": ["Si3–C1 2.542 → 1.951", "Si3–N4 1.739 → 1.896", "Si4–N2 1.773 → 1.704", "N3–C1 1.459 → 1.525", "N1–C1 1.437 → 1.501", "N2–C1 1.457 → 1.500"], "columns": "atom | place at x = 0, in Å from the defect's middle | move to x = 1, in Å | moments at x = 0 and 1, in μB | Bader charges likewise", "nearest_atoms": ["O1 | -0.60 0.36 1.07 | 0.01 -0.02 -0.04 | 0.02 0.00 | -1.68 -1.68", "N1 | 1.82 0.35 -0.78 | 0.01 0.01 0.00 | 0.10 0.00 | -1.90 -1.95", "N2 | -0.33 0.15 -2.07 | -0.10 0.12 0.05 | 0.06 0.00 | -1.93 -1.95", "N3 | 0.58 -1.79 -0.77 | -0.04 -0.03 -0.02 | 0.06 0.00 | -1.93 -1.97", "Si1 | 0.32 -0.18 2.29 | 0.00 0.00 -0.03 | 0.01 0.00 | 3.23 3.23", "Si2 | -2.11 0.96 0.86 | 0.00 -0.01 -0.01 | 0.00 0.00 | 3.22 3.22", "Si3 | 0.40 -0.24 -3.60 | 0.09 -0.06 0.23 | 0.04 0.00 | 3.18 3.16", "Si4 | -1.95 0.86 -2.04 | -0.05 0.05 0.01 | 0.02 0.00 | 3.17 3.18", "N4 | -0.46 0.23 -5.04 | 0.04 -0.03 0.08 | 0.01 0.00 | -2.39 -2.37"]}, "curves_in_HSE06": {"columns": "x | Q in u½Å | the cell's energy in eV above its own minimum, of C_Si–O_N(0) | of C_Si–O_N(-1). Brackets mark a point that the curve leaves out, as one charge's electrons are changing their state there or before it, and a dash one that wasn't obtained.", "points": ["-0.93 | -2.22 | 2.604 | 3.514", "-0.71 | -1.69 | 1.414 | 2.573", "-0.49 | -1.17 | 0.626 | 1.953", "-0.31 | -0.74 | 0.225 | 1.606", "0.00 | 0.00 | 0.000 | 1.221", "0.25 | 0.60 | 0.098 | 0.932", "0.50 | 1.19 | 0.360 | 0.570", "0.75 | 1.79 | 0.858 | 0.191", "1.00 | 2.38 | 1.741 | 0.000", "1.23 | 2.93 | 2.993 | 0.253", "1.35 | 3.21 | 3.783 | 0.625", "1.50 | 3.56 | (4.887) | 1.434", "1.64 | 3.90 | – | 2.642"]}, "host_crystal": {"primitive_cell_Å": ["0.0000 0.0000 -2.9061", "3.8027 -6.5865 0.0000", "-7.6055 0.0000 0.0000"], "supercell_matrix": [[0, 2, 1], [0, 1, -1], [-4, -1, 0]], "nearest_image_Å": 13.2, "means_over_directions_in_r²SCAN": {"optical_permittivity": 4.02, "static_permittivity": 7.75, "mean_longitudinal_optical_phonon_meV": 130}, "masses_of_one_band_and_valley_in_HSE06": {"electron": {"density_of_states": 0.71, "harmonic_mean": 0.47}, "hole": {"density_of_states": 1.0, "harmonic_mean": 0.96}}}, "notes_on_the_results": {"notes_with_values_in_HSE06_unless_they_name_another_method": ["This C_Si–O_N(0) lies 0.11 eV above the lowest that was found at that charge, which lies on site 1 of N's 2 kinds (3 Si at a mean 1.73 Å in the crystal). The level between the two charges' lowest states, which needs a change of site, is at 3.85 eV from the valence band's edge.", "In HSE06, DD-r²SCAN, HISS and r²SCAN the level stops moving along the line before it reaches the conduction band. An excited state, which an extended curve may follow, or other motions could still take it there, so this doesn't show that electrons are captured slowly."]}, "run_times": ["HSE06 relaxation and search for lower electronic states in our DFT code, 4 runs (168 atoms): 17 to 22 s each on one H100.", "HSE06 in our DFT code: both charges' relaxations, the points of both curves, and the searches for lower electronic states (168 atoms): 131 s on one H100.", "HSE06 relaxation of the perfect supercell, and band edges in the primitive cell, in our DFT code (168 atoms): 12 s on one H200.", "HSE06 electron–phonon couplings with the band edges in our DFT code (168 atoms): 111 s on one H100.", "DD-r²SCAN in our DFT code: both charges' relaxations, the points of both curves, and the searches for lower electronic states (168 atoms): 192 s on one H100.", "DD-r²SCAN relaxation of the perfect supercell, and band edges in the primitive cell, in our DFT code (168 atoms): 16 s on one H200.", "HISS in our DFT code: both charges' relaxations, the points of both curves, and the searches for lower electronic states (168 atoms): 175 s on one H100.", "HISS relaxation of the perfect supercell, and band edges in the primitive cell, in our DFT code (168 atoms): 27 s on one H200.", "r²SCAN in our DFT code: both charges' relaxations, the points of both curves, and the searches for lower electronic states (168 atoms): 565 s on 32 vCPUs (Intel Xeon 6975P-C).", "r²SCAN relaxation of the perfect supercell, and band edges in the primitive cell, in our DFT code (168 atoms): 9 s on 32 vCPUs (AMD EPYC)."]}